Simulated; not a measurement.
{"formula": "Cs2K3PuO6", "space_group": "C2/m", "property": "relaxed structure and formation energy", "method": {"name": "r²SCAN", "program": "dft", "known_error": "On compounds of Pa to Cm in our tests, with or without rVV10, it missed over 50 measured formation enthalpies by 0.07 to 0.08 eV per atom and 147 volumes by 2.2% on average."}, "notes": ["A learned potential took the relaxation's first steps, and DFT finished it. No distortion of lower symmetry was looked for, except any that an order of spins or orbitals brings, so the crystal may be unstable against one.", "The values with spin–orbit coupling rest on a further run, with no atom moved and the spins started along c. All the others leave it out. With Pa to Cm we haven't tested the coupling's effect on the formation energy against measurement, and it can differ much between functionals and between programs.", "The hull is built from a list of measured and predicted phases of these elements, in the same method. Most of those were relaxed by a learned potential and then loosely by DFT, which in a few left the potential's cell as it was.", "In our tests the cohesive energies of Th to Cm missed by up to 1 eV per atom.", "The density takes Pu's mass number as 244.", "A label such as K1 counts that element's sites, in the structure's order.", "The formation energy is relative to bcc Cs, bcc K, distorted δ-Pu (not its usual form, antiferromagnetic in r²SCAN, unlike the real metal) and O₂ molecules.", "Our list of phases has no other structure of this formula, so none was compared.", "A partly filled 5f shell has several states in r²SCAN, and a calculation can end in one that is up to 0.1 eV per atom above the lowest, with another gap and another ranking of the magnetic orders.", "The moments on plutonium are the spins alone, without the orbital moment, which opposes the spin and is usually as large or larger. The real moments on plutonium, and their order, may be quite different, or they may vanish.", "Plutonium has no stable isotope, so this crystal is radioactive.", "With spin–orbit coupling a gap in r²SCAN is usually too narrow, so it needn't be nearer the real one than the gap without.", "r²SCAN can choose the wrong magnetic order, or give one to a crystal that really has none."], "caution": "Some of these results are doubtful; see the notes after them.", "structure": {"cell": {"a": 6.999, "b": 12.221, "c": 6.352, "beta": 112.85}, "sites": [["Cs", "4g", 0, 0.1693, 0], ["K", "2c", 0, 0, 0.5], ["K", "4h", 0, 0.3497, 0.5], ["Pu", "2b", 0, 0.5, 0], ["O", "4i", 0.3266, 0, 0.1878], ["O", "8j", 0.1842, 0.3834, 0.2084]], "relaxed_in": "r²SCAN", "before_relaxation": {"source": "a calculated one from the Alexandria database", "space_group": "C2/m", "cell": {"a": 7.038, "b": 12.411, "c": 6.473, "beta": 112.44}, "sites": [["Cs", "4g", 0, 0.1701, 0], ["K", "2c", 0, 0, 0.5], ["K", "4h", 0, 0.3544, 0.5], ["Pu", "2b", 0, 0.5, 0], ["O", "4i", 0.3236, 0, 0.1858], ["O", "8j", 0.1832, 0.3843, 0.2062]]}}, "values": {"formation_energy_eV_per_atom": -2.059, "energy_above_hull_meV_per_atom": 29, "cohesive_energy_eV_per_atom": 4.08, "band_gap_eV": 2.33, "gap_is_direct": false, "least_direct_gap_eV": 2.4, "density_g_per_cm3": 4.8, "volume_Å3_per_atom": 20.86, "magnetic_order": "ferromagnetic", "kind_of_order_is_decided_in_this_method": false, "net_moment_μB_per_formula_unit": 1.0, "formation_energy_with_spin_orbit_eV_per_atom": -2.112, "band_gap_with_spin_orbit_eV": 1.79, "dimensions_of_bonding": 3, "is_polar": false, "nearest_neighbours_Å": {"Pu–O": 2.01, "K–O": 2.63, "Cs–O": 2.97}, "neighbours": {"Cs": "6 O (2 at 2.97, 2 at 2.99 and 2 at 3.05 Å)", "K1": "6 O (4 at 2.68 and 2 at 3.56 Å) [2 more O at 4.07 Å]", "K2": "4 O (2 at 2.63 and 2 at 2.67 Å) [KO₄, all to one side, with angles of 65, 91, 102 and 162°]", "Pu": "6 O (2 at 2.01 and 4 at 2.03 Å) [PuO₆ octahedron]", "O1": "1 Pu at 2.01 Å, 3 K (2 at 2.63 and 1 at 3.56 Å) and 2 Cs at 2.97 Å", "O2": "1 Pu at 2.03 Å, 2 K at 2.67 and 2.68 Å and 2 Cs at 2.99 and 3.05 Å"}, "shortest_distances_of_other_pairs_Å": {"K–Pu": 3.67, "K–K": 3.67, "Cs–K": 3.71}, "lowest_mixture_of_other_formulas": [{"formula": "K5PuO6", "space_group": "C2/m", "share_of_atoms": 0.6, "formation_energy_eV_per_atom": -2.114, "structure_is_from": "Alexandria"}, {"formula": "Cs5PuO6", "space_group": "C2/m", "share_of_atoms": 0.4, "formation_energy_eV_per_atom": -2.05, "structure_is_from": "Alexandria"}], "energy_above_that_mixture_meV_per_atom": 29}, "notes_on_the_results": {"notes": ["The lowest orders that were compared lie within 1 meV per magnetic atom of each other, so in this method the crystal would order only below about 10 K, if at all, unless other pairs of spins couple more strongly.", "The magnetic order is undecided, since the lowest states are too close to rank with confidence.", "The band gap runs from the top of the valence bands at the zone-boundary point k = (0.5, 0.5, −0.5) in the minority spin to the bottom of the conduction bands at the zone-boundary point k = (0, 1, 0) in the other. The least direct gap within one spin lies at the zone-boundary point k = (0, 1, 0). r²SCAN puts the filled 5f levels of plutonium too high and the empty ones too low, so the real gap may be much wider than r²SCAN's, as it was by 1.5 to 2 eV in our tests of three dioxides. Here k is in the reciprocal axes of the conventional cell."]}, "run_times": {"relaxation_and_ground_state": ["The learned potential PET-OMat, first guess at the structure, which DFT may not use (12 atoms): 7 s on 4 vCPUs (Intel Xeon).", "r²SCAN single point, 8 runs: from 6 s (12 atoms, 36 k-points, light settings) to 48 s (24 atoms, 18 k-points, spin-polarised, light settings) on 4 vCPUs (Intel Xeon), summing to 3.7 min.", "r²SCAN single point, 11 runs (spin-polarised): from 7 s (24 atoms, 18 k-points, light settings) to 45 s (24 atoms, 90 k-points) on 16 vCPUs, summing to 4.8 min.", "r²SCAN relaxation (12 atoms, 36 k-points, spin-polarised, 7 steps): 48 s on 16 vCPUs (Intel Xeon).", "r²SCAN single point with band energies, 2 runs (12 atoms, 180 k-points, spin-polarised): 38 s (bands at 35 k-points) and 46 s (bands at 97 k-points) on 16 vCPUs (Intel Xeon).", "r²SCAN single point with band energies (12 atoms, 3×3×3 k-mesh, bands at 12 k-points, spin-polarised): 24 s on 4 vCPUs (Intel Xeon).", "r²SCAN+SOC single point with band energies, 2 runs (12 atoms, 3×3×3 k-mesh): 41 s (bands at 12 k-points) and 3.8 min (with a search for the band edges over many further k-points) on 16 vCPUs (Intel Xeon).", "Together these used 3.3 vCPU-hours."]}}